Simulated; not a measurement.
{"formula": "NaFeO2", "space_group": "Pna2_1", "property": "relaxed structure and ground state", "method": {"name": "revPBE", "program": "dft", "in_general": "The crystal is relaxed with density functional theory in a plane-wave PAW code, using revPBE, a GGA functional, with spin. DFT starts from a learned potential's guess (PET-MAD or PET-OMat) where that lies near the starting structure, and from the starting structure too where the guess goes far. A few collinear magnetic orders are tried wherever a moment survives, and the relaxation keeps the starting symmetry unless such an order lowers it. All this is at 0 K, for perfectly ordered crystals, without zero-point energy, spin–orbit coupling, a Hubbard U or long-range dispersion forces."}, "values": {"volume_Å3_per_atom": 14.33, "density_g_per_cm3": 3.21, "formation_energy_eV_per_atom": -1.447, "band_gap_eV": 1.69, "least_direct_gap_eV": 1.69, "magnetic_order": "antiferromagnetic", "net_spin_moment_μB_per_formula_unit": 0.0, "largest_atomic_spin_moment_μB": 3.29}, "structure": {"cell": {"a": 5.792, "b": 7.164, "c": 5.524}, "sites": [["Na", "4a", 0.0826, 0.1223, 0], ["Fe", "4a", 0.0668, 0.6272, 0.012], ["O", "4a", 0.0403, 0.584, 0.3457], ["O", "4a", 0.1197, 0.165, 0.4342]], "relaxed_in": "revPBE", "starting_structure": "a measured one from the Crystallography Open Database", "before_relaxation": {"space_group": "Pna2_1", "cell": {"a": 5.672, "b": 7.136, "c": 5.377}, "sites": [["Na", "4a", 0.084, 0.151, 0], ["Fe", "4a", 0.062, 0.63, 0.011], ["O", "4a", 0.043, 0.584, 0.35], ["O", "4a", 0.12, 0.153, 0.438]]}}, "measured": ["Measured at an unlisted temperature: a = 5.672 Å, b = 7.136 Å and c = 5.377 Å (Bertaut et al., Journal de physique, 1964; COD 1008191). The relaxed volume is 5.3% larger. In the measured cell, the relaxed fractional coordinates put every atom within 0.21 Å of its measured place."], "notes_on_the_results": {"notes": ["Relaxed NaFeO₂: space group Pna2_1, 16 atoms in the primitive cell, 14.33 Å³ per atom, 3.21 g/cm³", "Neighbours: Na has 5 O (4 at 2.36 to 2.43 and 1 at 3.15 Å) [1 more O at 3.59 Å]. Fe has 4 O (2 at 1.88 and 2 at 1.89 Å) [FeO₄ tetrahedron]. O1 has 2 Fe at 1.88 Å (130° apart) and 2 Na at 2.36 and 2.38 Å. O2 has 2 Fe at 1.89 Å (128° apart) and 3 Na (1 at 2.40, 1 at 2.43 and 1 at 3.15 Å). The shortest Na–Fe distance is 3.33 Å, Fe–Fe 3.39 Å and Na–Na 3.41 Å.", "DFT ends in this structure both from the starting structure and from a learned potential's guess.", "Formation energy: −1.447 eV per atom, from bcc Na (space group Im-3m), ferromagnetic bcc Fe (space group Im-3m) and O₂ molecules.", "Magnetism: antiferromagnetic, with no net moment. Spins are opposed in all of the Fe–Fe pairs at 3.39 Å. The spins form alternating (010) layers, 1.8 Å apart. The moments within atomic spheres, whose radii are about 0.4 of each atom's shortest bond and so grow with it, are Fe ±3.29 μB.", "This is the lowest state found from 14 collinear starts. On the structure relaxed from parallel spins, rougher runs with fewer k-points give the states these energies in meV per Fe, by the share of Fe–Fe pairs that are opposed: this order (all at 3.41 Å, all at 3.43 Å and all at 6.22 Å), −507; all at 3.41 Å, half at 3.43 Å and half at 6.22 Å, −398; half at 3.41 Å, all at 3.43 Å and none at 6.22 Å, −392; half at 3.41 Å, all at 3.43 Å and all at 6.22 Å, −391; parallel, 0. With each relaxed and with the full k-points, this state lies 557 meV per Fe below parallel spins. The list leaves out further states, from −281 up.", "Band gap (revPBE): 1.69 eV, direct, at the zone-boundary point k = (0.5, 0.5, 0.5). The valence bands are as high at the zone-boundary point k = (0, 0.5, 0.5), to within 0.01 eV. Here k is in the reciprocal axes of the conventional cell."]}, "run_times": {"this_calculation": ["revPBE single point, 15 runs: from 6 s (16 atoms, 54 k-points, light settings) to 31 s (16 atoms, 192 k-points, spin-polarised) on 4 vCPUs (AMD EPYC), summing to 3.7 min.", "revPBE single point, 7 runs (spin-polarised): from 9 s (32 atoms, 32 k-points, light settings) to 16 s (16 atoms, 160 k-points) on 16 vCPUs, summing to 86 s.", "revPBE relaxation, 2 runs (16 atoms, spin-polarised, 6 steps): 8 s (36 k-points) and 13 s (96 k-points) on 16 vCPUs (AMD EPYC).", "revPBE relaxation (16 atoms, 48 k-points, spin-polarised, 5 steps): 18 s on 4 vCPUs (AMD EPYC).", "revPBE single point with band energies, 2 runs (16 atoms, 160 k-points, spin-polarised): 17 s (bands at 103 k-points) and 17 s (bands at 40 k-points) on 16 vCPUs.", "Together these used 53 vCPU-minutes."]}}